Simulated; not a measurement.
{"series": "Cs through sheets with a six-atom hole (one ring) whose 6 rim atoms each carry one H", "what_changes": "the sheet", "about": "These values are gathered from the members' own records, and the series may have further members that aren't given here. A pair of members is compared in the methods that have both. The methods disagree on it if two put it in opposite orders, each by more than any stated margin, and it's otherwise too close to tell if one is within that margin. Signs are counted likewise. A percentage is null where the mean size is within the margin. Agreement between methods doesn't show that they're right.", "quantities": [{"quantity": "the barrier for one neutral atom to pass through, from where it lands on the upper face (0 where it falls into the opening; a low one can hide a deep trap, as it leaves out the energy to get away), in eV", "methods_and_checks": ["Plane-wave PAW DFT in our DFT code, on a neutral, free-standing sheet. r²SCAN+rVV10 (in TaS₂ and NbS₂, rev-vdW-DF2) relaxed the minima and paths, which the learned potential PET-MAD-S 1.6 proposed, and the other functionals are single points at its structures. The barriers are unchecked, as we found no measured one for a metal's passage through a known opening. Against related measurements, mostly on supported sheets or bulk crystals, r²SCAN+rVV10 missed two of our marks. Taking a top under the free atom's energy plus 0.3 eV as passable, it gave 4 of 5 reported outcomes (3 of them inferred with DFT's help), but not the only one that was blocked, Au at bilayer silica. For K on graphene it gave a binding 46% (0.46 eV) stronger, and a height just over 7% lower, than those on graphite, against marks of 25% and 7%. It met our marks on 6 bond lengths in graphene's holes (1.2% off on average; 4 are EXAFS fits of N-doped carbon powders) and on adatoms' sites and magnetism (5 of 6 right, but not Co's site). The search can miss a lower path or minimum. A second one, with other random starts and twice the effort, moved 5 of 58 random cases' barriers by over 0.1 eV: one down by 0.4 eV (53%), and four up by 8 to 14%. Another learned potential led DFT to a barrier over 0.1 eV lower in 2 of 27 (by 4 to 5%), and to such a deeper minimum in 1 of 28 (by 7% of its binding). Cells about twice as large moved 10 barriers by 0.05 eV on average (1.5% of their mean, but 45% of the smallest), and their binding energies by up to 7%, though the cases that depend most on the k-mesh weren't among them. In 4 cases VASP, on the same structures, differed by up to 0.02 eV in the barrier (at most 8%) and up to 0.13 eV in the binding energy (29% of that one)."], "members": [{"member": "graphene", "r²SCAN+rVV10": 3.42, "HSE06+rVV10": 3.5, "rev-vdW-DF2": 3.18, "RPBE": 3.21}, {"member": "monolayer h-BN", "r²SCAN+rVV10": 2.63, "HSE06+rVV10": 2.81, "rev-vdW-DF2": 2.64, "RPBE": 2.6}], "agreement": {"margin": 0.1, "all methods": {"on_each_member's_sign": {"agree": 2, "disagree": 0}, "on_each_pair's_order": {"agree": 1, "disagree": 0}}, "HSE06+rVV10 against r²SCAN+rVV10": {"on_each_member's_sign": {"agree": 2, "disagree": 0}, "on_each_pair's_order": {"agree": 1, "disagree": 0}, "mean_difference": 0.13, "mean_absolute_difference_as_percent_of_the_mean_size": 4.3, "mean_absolute_difference_in_changes_between_members_as_percent_of_their_mean_size": 12.7}, "rev-vdW-DF2 against r²SCAN+rVV10": {"on_each_member's_sign": {"agree": 2, "disagree": 0}, "on_each_pair's_order": {"agree": 1, "disagree": 0}, "mean_difference": -0.115, "mean_absolute_difference_as_percent_of_the_mean_size": 4.1, "mean_absolute_difference_in_changes_between_members_as_percent_of_their_mean_size": 31.6}, "RPBE against r²SCAN+rVV10": {"on_each_member's_sign": {"agree": 2, "disagree": 0}, "on_each_pair's_order": {"agree": 1, "disagree": 0}, "mean_difference": -0.12, "mean_absolute_difference_as_percent_of_the_mean_size": 4.0, "mean_absolute_difference_in_changes_between_members_as_percent_of_their_mean_size": 22.8}}}, {"quantity": "the atom's binding energy in the deepest minimum that was found at the opening with the sheet's atoms in their places, from the free atom (positive where it binds), in eV", "methods_and_checks": ["Plane-wave PAW DFT in our DFT code, on a neutral, free-standing sheet. r²SCAN+rVV10 (in TaS₂ and NbS₂, rev-vdW-DF2) relaxed the minima and paths, which the learned potential PET-MAD-S 1.6 proposed, and the other functionals are single points at its structures. The barriers are unchecked, as we found no measured one for a metal's passage through a known opening. Against related measurements, mostly on supported sheets or bulk crystals, r²SCAN+rVV10 missed two of our marks. Taking a top under the free atom's energy plus 0.3 eV as passable, it gave 4 of 5 reported outcomes (3 of them inferred with DFT's help), but not the only one that was blocked, Au at bilayer silica. For K on graphene it gave a binding 46% (0.46 eV) stronger, and a height just over 7% lower, than those on graphite, against marks of 25% and 7%. It met our marks on 6 bond lengths in graphene's holes (1.2% off on average; 4 are EXAFS fits of N-doped carbon powders) and on adatoms' sites and magnetism (5 of 6 right, but not Co's site). The search can miss a lower path or minimum. A second one, with other random starts and twice the effort, moved 5 of 58 random cases' barriers by over 0.1 eV: one down by 0.4 eV (53%), and four up by 8 to 14%. Another learned potential led DFT to a barrier over 0.1 eV lower in 2 of 27 (by 4 to 5%), and to such a deeper minimum in 1 of 28 (by 7% of its binding). Cells about twice as large moved 10 barriers by 0.05 eV on average (1.5% of their mean, but 45% of the smallest), and their binding energies by up to 7%, though the cases that depend most on the k-mesh weren't among them. In 4 cases VASP, on the same structures, differed by up to 0.02 eV in the barrier (at most 8%) and up to 0.13 eV in the binding energy (29% of that one)."], "members": [{"member": "graphene", "r²SCAN+rVV10": 1.67, "HSE06+rVV10": 1.54, "rev-vdW-DF2": 1.47, "RPBE": 1.07}, {"member": "monolayer h-BN", "r²SCAN+rVV10": 0.28, "HSE06+rVV10": 0.26, "rev-vdW-DF2": 0.3, "RPBE": -0.06}], "agreement": {"margin": 0.1, "all methods": {"on_each_member's_sign": {"agree": 1, "disagree": 0, "too_close_to_tell": 1}, "on_each_pair's_order": {"agree": 1, "disagree": 0}}, "HSE06+rVV10 against r²SCAN+rVV10": {"on_each_member's_sign": {"agree": 2, "disagree": 0}, "on_each_pair's_order": {"agree": 1, "disagree": 0}, "mean_difference": -0.075, "mean_absolute_difference_as_percent_of_the_mean_size": 7.7, "mean_absolute_difference_in_changes_between_members_as_percent_of_their_mean_size": 7.9}, "rev-vdW-DF2 against r²SCAN+rVV10": {"on_each_member's_sign": {"agree": 2, "disagree": 0}, "on_each_pair's_order": {"agree": 1, "disagree": 0}, "mean_difference": -0.09, "mean_absolute_difference_as_percent_of_the_mean_size": 11.3, "mean_absolute_difference_in_changes_between_members_as_percent_of_their_mean_size": 15.8}, "RPBE against r²SCAN+rVV10": {"on_each_member's_sign": {"agree": 1, "disagree": 0, "too_close_to_tell": 1}, "on_each_pair's_order": {"agree": 1, "disagree": 0}, "mean_difference": -0.47, "mean_absolute_difference_as_percent_of_the_mean_size": 48.2, "mean_absolute_difference_in_changes_between_members_as_percent_of_their_mean_size": 18.7}}}]}